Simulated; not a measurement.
{"formula": "MgScZrS4", "space_group": "Imma", "property": "optical response and colour of a metal", "method": {"name": "r²SCAN", "program": "dft", "known_error": "In our tests on 21 metals, its reflectance near 633 nm missed the measured one by 4 percentage points in the median, but by 19 to 28 in copper, TiN and AuAl₂, and in an earlier test by 38 in VN."}, "notes": ["The spectrum is that of independent particles, without local fields or spin–orbit coupling. The free electrons' damping isn't calculated, but taken as 0.1 eV. The transitions between bands are smeared by 0.1 eV, and their lifetimes, which would smooth peaks and dips, are left out.", "A reflectance is a flat surface's at normal incidence, and the colour is that of its mirror reflection in daylight. They and ε are means over polarisations. The film is free-standing and has that mean ε, and the sunlight is AM1.5G. The sphere is far smaller than the wavelength, and a value for a range is a mean over photon energy.", "The lowest plasmon is taken as the first energy at which ε₁ rises through zero with an ε₂ under 2, or under 5 if that zero is sharp. The strongest peak of energy loss can lie far higher."], "values": {"unscreened_plasma_energy_of_free_electrons_eV": 2.76, "least_unscreened_plasma_energy_over_polarisations_eV": 2.18, "polarisation_of_plasmon_and_onset": "along a", "lowest_plasmon_eV": 1.47, "interband_onset_eV": null, "width_of_clear_window_above_plasmon_eV": 1.37, "reflectance_percent": {"450 nm": 23, "550 nm": 16, "633 nm": 13, "650 nm": 12}, "permittivity_at_633_nm": {"ε1": 4.5, "ε2": 0.32}, "interband_ε2": {"0.5 eV": 1.4, "0.75 eV": 1.6, "1 eV": 1.8, "1.25 eV": 0.7, "1.5 eV": 0.33, "2 eV": 0.2, "3 eV": 2.5, "5 eV": 4.6}, "colour_CIELAB": {"L*": 47, "a*": -1, "b*": -13, "C*": 13}, "sunlight_absorbed_by_an_opaque_piece_percent": 74, "daylight_through_a_10_nm_film_percent": 91, "width_of_hyperbolic_range_eV": 0.31, "absorption_of_a_small_sphere_in_water_um2_per_um3": {"400 to 700 nm": 1.8, "700 to 1350 nm": 13}, "mean_interband_ε2_from_800_to_2500_nm": 1.2}, "structure": {"cell": {"a": 7.399, "b": 7.638, "c": 10.718}, "sites": [["Mg", "4e", 0, 0.25, 0.6262], ["Sc", "4a", 0, 0, 0], ["Zr", "4c", 0.25, 0.25, 0.25], ["S", "8h", 0, 0.0101, 0.2423], ["S", "8i", 0.2368, 0.25, 0.0083]], "relaxed_in": "r²SCAN", "starting_structure": "a calculated one from the Alexandria database"}, "ground_state": {"method": "r²SCAN", "program": "dft", "energy_above_hull_meV_per_atom": 47, "magnetic_order": "none"}, "notes_on_the_results": {"notes": ["The free electrons' plasma energy is 2.76 eV (3.4 along a, 2.2 along b and 2.5 along c). The plasmon is given for light polarised along a, where the crystal conducts best. With the transitions between bands, the lowest plasmon lies at 1.47 eV, where that polarisation's ε₁ rises through zero and ε₂, with the free electrons' part, is 0.52. By axis, the lowest plasmons are: 1.47 eV along a, none under 8 eV (a zero at 0.87 eV is too damped) along b and 1.17 eV along c.", "Up to 8 eV, the mean ε₂ of the transitions between bands has local peaks of 2.3 at 0.9 eV, 6.0 at 3.4 eV and 10 at 5.7 eV. For light polarised along a, the ε₂ of the transitions between bands is already over 1 at 0.3 eV, the lowest energy that is looked at, so no onset is given. But it falls under 1 higher up. Counting only energies below 5 eV, it stays there longest from 0.94 eV, and that stretch ends at 2.84 eV. It stays under 1 from the plasmon up to 2.84 eV, which is a clear window of 1.37 eV.", "At 633 nm, depending on the polarisation, it reflects 8% along a, 16% along b and 15% along c, a contrast of 8 points.", "Between 0.5 and 5 eV, a small sphere of it in water absorbs with its most prominent peak at 1.19 eV, where its cross-section for each volume is 50 μm² per μm³ and ε is −3.5 + 0.95i for the polarisation that absorbs most. The sphere's plasmon needs ε₁ near −3.5 and a small ε₂.", "From 1.10 eV to 1.41 eV the crystal is hyperbolic: ε₁ is negative for one polarisation and positive for another, and in both larger in size than ε₂. The loss matters least at 1.33 eV, where ε is −1.5 + 0.67i along a, 2.9 + 1.3i along b and 1.8 + 0.82i along c. Its lower end is set by the positive ε₁, and just beyond it ε is 1.8 + 1.8i along b. Its upper end is set by the negative ε₁, and just beyond it ε is −0.49 + 0.57i along a."]}, "run_times": {"this_property": ["r²SCAN single point with independent-particle optics (14 atoms, 192 k-points, 96-point k-mesh for the optics, 165 bands, k·p interpolation between the k-points): 88 s on 4 vCPUs (AMD EPYC)."]}}